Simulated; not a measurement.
{"material": "amorphous La₉₅Zr₅ oxide", "family": "amorphous high-κ oxides", "design": {"base": "La", "second": "Zr", "second_percent": 5, "third": null, "third_percent": 0, "fourth": null, "fourth_percent": 0, "nitrogen": 0}, "nominal_atomic_percent": {"La": 37.62, "O": 60.4, "Zr": 1.98}, "method": "One cell of this glass, which learned potentials quenched from the melt and DFT then relaxed. One cell's values scatter about the glass's. Springs kept the hot anions from pairing. So fast a quench leaves more disorder than a real glass has, and the composition may really crystallise or unmix. VASP then calculated the cells in r²SCAN+rVV10 at one k-point, without spin. A cell counts as relaxed if no force is over 0.15 eV/Å. A learned potential proposes how the ions follow a strain or a field, and directions in which it slides are pinned. That can leave one cell's modulus a fifth too high. The moduli are Voigt's averages, an upper bound. Neighbours are counted within 1.32 times the cation's usual distance to its three nearest anions, and their means are over the cations. The mean bond length averages each kind of bond's median. The formation energy is from the elements' crystals and molecules, whose runs had their own cutoff and k-meshes, with no correction. The electrons' responses are plain r²SCAN's. The spectrum is of independent electrons on a finer mesh, with the empty bands raised by HSE06's shift. Tauc's line is fitted where α is 30,000 to 200,000 per cm, and no gap is given where it ends well below the cells' lowest transitions. The index is at 633 nm, from ε∞ in a finite field, with that spectrum's dispersion.", "check_against_measurements": {"summary": "Against measurements on dense films and bulk glasses of oxides and oxynitrides, this method's mean error, and its root-mean-square error in a change, were: density 1% low and 5% (45 cases); Young's modulus 18% low and 21% (29 cases); index 1% high and 3% (34 cases); dielectric constant κ 3% low and 37% (76 cases); Tauc gap 13% low and 23% (31 cases, and 1 with no value). Over amorphous materials of all sorts, they were 1% high and 2% for 50 bond lengths, and 1% high and 13% for 53 coordination numbers. No formation energy or thermal conductivity was compared.", "properties": {"density": {"bar": "met", "least_change_taken_as_resolved": "12%"}, "Young's modulus": {"bar": "missed, with an error in a change of 21% (23% among films), against a bar of 11% and 64% for predicting no change", "least_change_taken_as_resolved": "26%"}, "refractive index": {"bar": "missed, with an error in a change of 4.1% among films, against a bar of 3.5% and 19% for predicting no change", "least_change_taken_as_resolved": "7%"}, "dielectric constant κ": {"bar": "missed, with an error in a change of 37% (45% among films), against a bar of 15% and 90% for predicting no change", "least_change_taken_as_resolved": "57%"}, "Tauc gap": {"bar": "missed, with an error in a change of 23%, against a bar of 9% and 39% for predicting no change", "least_change_taken_as_resolved": "26%"}, "mean bond length": {"bar": "missed, with an error in a change of 2.7% among films, against a bar of 2% and 22% for predicting no change", "least_change_taken_as_resolved": "4%"}, "mean coordination number": {"bar": "missed, with an error in a change of 13% (15% among films), against a bar of 10% and 69% for predicting no change", "least_change_taken_as_resolved": "17%"}}}, "known_limit": "In the comparison with measurements, five of nine films with much La or Zr had a calculated κ of 1.6 to 1.8 times the measured one, though two of LaLuO₃ had a third too little. So a rise in κ that comes from adding either may not be real.", "atoms_in_the_cell": {"La": 38, "O": 61, "Zr": 2}, "density_g_per_cm3": 6.008, "youngs_modulus_gpa": 73.204, "mean_coordination": 6.325, "mean_bond_length_angstrom": 2.419, "formation_energy_ev_per_atom": -3.646, "static_dielectric_constant": 24.33, "refractive_index": 2.061, "tauc_gap_ev": 4.801, "bulk_modulus_gpa": 86.593, "shear_modulus_gpa": 26.931, "electronic_dielectric_constant": 4.11, "hse06_gap_between_levels_at_gamma_ev": 4.602, "failures": [], "structure_from_the_learned_potential": {"cubic_cell_side_angstrom": 12.079, "positions_angstrom": {"La": [[10.337, 0.546, 11.966], [7.109, 0.675, 6.779], [5.217, 1.628, 3.881], [6.84, 4.958, 6.09], [2.55, 7.359, 1.924], [3.271, 11.017, 5.18], [0.715, 9.586, 11.936], [6.45, 0.326, 1.13], [11.988, 8.099, 4.185], [0.875, 6.527, 9.908], [7.7, 6.689, 10.61], [8.957, 0.333, 3.699], [11.701, 2.941, 2.73], [4.143, 5.907, 8.629], [7.82, 3.739, 1.213], [6.765, 2.984, 9.967], [4.287, 2.671, 7.074], [4.854, 9.188, 11.035], [6.407, 8.74, 7.57], [3.506, 7.375, 5.502], [3.556, 11.992, 9.209], [8.946, 6.34, 3.58], [8.868, 9.005, 1.114], [2.681, 4.161, 3.851], [10.113, 4.049, 9.009], [10.782, 5.969, 0.455], [9.935, 9.422, 9.736], [0.947, 9.391, 7.588], [7.101, 11.537, 9.958], [5.837, 6.445, 1.937], [6.159, 9.663, 3.785], [3.061, 0.185, 0.735], [3.634, 3.771, 0.289], [0.592, 5.149, 6.395], [9.534, 10.153, 6.1], [1.219, 2.854, 9.903], [1.097, 1.505, 6.163], [10.357, 0.79, 8.294]], "O": [[2.858, 1.654, 11.101], [11.29, 1.745, 10.29], [4.955, 0.383, 5.971], [5.433, 6.695, 6.736], [5.644, 7.439, 9.551], [10.491, 7.513, 2.303], [11.308, 5.993, 8.137], [5.587, 1.182, 8.801], [4.776, 11.495, 2.97], [7.55, 11.062, 5.022], [3.09, 4.78, 6.283], [10.781, 6.062, 5.201], [11.154, 8.42, 6.423], [0.762, 11.856, 0.9], [8.674, 7.798, 8.503], [7.926, 10.956, 2.094], [7.396, 1.824, 2.762], [1.648, 6.361, 4.09], [11.971, 3.025, 7.655], [5.709, 4.222, 8.248], [9.415, 11.685, 10.113], [8.056, 6.181, 0.868], [7.86, 1.566, 11.813], [7.016, 5.012, 3.509], [9.606, 0.56, 6.004], [7.4, 9.382, 11.186], [1.061, 9.469, 2.375], [8.521, 4.485, 10.624], [4.437, 7.836, 3.376], [8.367, 7.688, 5.662], [5.148, 11.616, 11.508], [4.459, 1.961, 1.613], [8.786, 5.089, 7.274], [1.219, 0.109, 4.115], [11.716, 4.704, 10.67], [7.436, 8.066, 2.772], [0.56, 3.388, 4.768], [10.812, 0.799, 2.349], [5.885, 4.299, 12.004], [9.8, 7.57, 11.254], [10.706, 10.382, 3.896], [6.297, 2.745, 5.706], [2.145, 11.397, 7.2], [8.396, 2.038, 8.549], [2.155, 7.141, 7.887], [1.543, 3.424, 1.812], [4.295, 7.6, 0.48], [1.829, 9.056, 5.383], [0.895, 7.152, 0.175], [10.597, 10.301, 0.061], [4.861, 9.354, 5.798], [3.122, 2.139, 5.011], [7.943, 10.705, 7.902], [3.752, 5.249, 2.104], [2.711, 10.476, 11.029], [11.031, 10.723, 7.882], [5.21, 10.283, 8.943], [0.167, 8.808, 9.782], [9.993, 4.311, 2.033], [2.437, 1.861, 8.137], [2.669, 4.796, 10.184]], "Zr": [[0.119, 11.282, 2.797], [9.753, 6.868, 6.954]]}}, "structure_relaxed_by_dft": {"cubic_cell_side_angstrom": 12.117, "positions_angstrom": {"La": [[10.352, 0.55, 12.002], [7.124, 0.689, 6.788], [5.211, 1.594, 3.903], [6.854, 4.985, 6.126], [2.56, 7.386, 1.937], [3.274, 11.022, 5.242], [0.733, 9.615, 11.988], [6.465, 0.351, 1.134], [12.022, 8.124, 4.2], [0.859, 6.549, 9.937], [7.752, 6.721, 10.62], [8.98, 0.322, 3.693], [11.737, 2.955, 2.738], [4.166, 5.936, 8.681], [7.831, 3.742, 1.211], [6.792, 2.997, 9.987], [4.295, 2.709, 7.082], [4.896, 9.232, 11.065], [6.423, 8.774, 7.585], [3.512, 7.389, 5.527], [3.592, 12.033, 9.219], [8.957, 6.369, 3.589], [8.913, 9.037, 1.122], [2.688, 4.175, 3.838], [10.152, 4.066, 9.028], [10.82, 5.981, 0.455], [9.979, 9.466, 9.776], [0.932, 9.414, 7.623], [7.139, 11.587, 9.979], [5.846, 6.481, 1.959], [6.176, 9.684, 3.795], [3.076, 0.185, 0.723], [3.623, 3.785, 0.285], [0.581, 5.143, 6.388], [9.566, 10.202, 6.128], [1.227, 2.856, 9.911], [1.119, 1.499, 6.176], [10.392, 0.797, 8.315]], "O": [[2.872, 1.677, 11.139], [11.34, 1.744, 10.334], [4.933, 0.396, 6.03], [5.44, 6.718, 6.774], [5.675, 7.467, 9.6], [10.521, 7.513, 2.308], [11.354, 6.003, 8.131], [5.616, 1.19, 8.845], [4.797, 11.511, 2.972], [7.547, 11.116, 5.031], [3.095, 4.806, 6.292], [10.804, 6.09, 5.216], [11.168, 8.457, 6.44], [0.797, 11.873, 0.939], [8.736, 7.845, 8.521], [7.956, 11.011, 2.069], [7.41, 1.823, 2.77], [1.651, 6.385, 4.103], [11.999, 3.013, 7.681], [5.717, 4.243, 8.285], [9.455, 11.734, 10.143], [8.057, 6.204, 0.859], [7.894, 1.57, 11.859], [7.021, 5.064, 3.533], [9.639, 0.547, 6.009], [7.443, 9.414, 11.222], [1.05, 9.477, 2.406], [8.547, 4.505, 10.631], [4.46, 7.836, 3.419], [8.375, 7.684, 5.692], [5.188, 11.658, 11.533], [4.427, 1.986, 1.649], [8.81, 5.114, 7.294], [1.232, 0.057, 4.168], [11.746, 4.723, 10.683], [7.466, 8.104, 2.773], [0.567, 3.38, 4.779], [10.864, 0.795, 2.381], [5.884, 4.231, 12.01], [9.852, 7.585, 11.285], [10.734, 10.396, 3.895], [6.297, 2.771, 5.715], [2.161, 11.396, 7.258], [8.415, 2.004, 8.567], [2.191, 7.177, 7.959], [1.524, 3.491, 1.817], [4.334, 7.716, 0.535], [1.832, 9.06, 5.43], [0.921, 7.184, 0.169], [10.64, 10.344, 0.066], [4.882, 9.375, 5.817], [3.14, 2.172, 5.011], [7.98, 10.751, 7.919], [3.767, 5.279, 2.092], [2.736, 10.508, 11.072], [11.077, 10.773, 7.909], [5.239, 10.316, 8.961], [0.168, 8.842, 9.829], [10.012, 4.305, 2.004], [2.446, 1.863, 8.141], [2.659, 4.806, 10.197]], "Zr": [[0.124, 11.303, 2.823], [9.786, 6.888, 6.969]]}}, "run_times": ["melt and quench on the learned potential PET-MAD-S 1.6 (with VASP's single points, to correct its pressure), 6 runs (101 atoms): 15,364 to 27,440 s each on 4 vCPUs (AMD EPYC).", "r²SCAN+rVV10 relaxation in VASP, 6 runs (101 atoms): 1,217 to 2,106 s each on 16 vCPUs (AMD EPYC, Intel Xeon).", "r²SCAN response to a field in VASP, 4 runs (101 atoms): 2,104 to 6,891 s each on 16 vCPUs (AMD EPYC, Intel Xeon).", "r²SCAN+rVV10 force constants in VASP, 4 runs (101 atoms): 1,582 to 2,297 s each on 16 vCPUs (AMD EPYC, Intel Xeon).", "r²SCAN+rVV10 elastic constants in VASP, 6 runs (101 atoms): 2,239 to 5,949 s each on 16 vCPUs (AMD EPYC, Intel Xeon).", "HSE06 levels in VASP, 4 runs (101 atoms): 410 to 582 s each on 16 vCPUs (Intel Xeon).", "r²SCAN optical spectrum in VASP, 4 runs (101 atoms): 1,378 to 2,998 s each on 16 vCPUs (AMD EPYC, Intel Xeon)."]}